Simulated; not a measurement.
{"formula": "Rh2Ir3", "space_group": "I4/mmm", "property": "relaxed structure and formation energy", "method": {"name": "r²SCAN", "program": "our DFT code", "known_error": "On alloys and other crystals with few anions or none in our tests, it missed measured formation enthalpies by 0.05 eV per atom and volumes by 1.5% on average. Its competing phases and elements may have used any of our builds. Put on one zero, their energies agreed within 0.13 meV per atom in nine of ten, but about one magnetic run in fifty ended in another state."}, "notes": ["A learned potential took the relaxation's first steps, and DFT finished it. No distortion of lower symmetry was looked for, except any that an order of spins or orbitals brings, so the crystal may be unstable against one.", "The values with spin–orbit coupling rest on a further run, with no atom moved. All the others leave it out. In our tests on six compounds, our DFT code and VASP differed by 0.01 eV per atom on average in the coupling's effect on the formation energy.", "The hull is built from a list of measured and predicted phases of these elements, in the same method. Most of those were relaxed by a learned potential and then loosely by DFT, which in a few left the potential's cell as it was.", "In our tests the cohesive energies of 22 transition metals missed by 0.4 eV per atom on average, and a compound carries its elements' errors in proportion.", "The states at the Fermi level are averaged over about 0.1 eV.", "A label such as Ir1 counts that element's sites, in the structure's order.", "The formation energy is relative to fcc Rh and fcc Ir.", "Our list of phases has no other structure of this formula, so none was compared."], "values": {"formation_energy_eV_per_atom": -0.017, "energy_above_hull_meV_per_atom": 11, "cohesive_energy_eV_per_atom": 6.47, "band_gap_eV": 0.0, "states_at_fermi_level_per_eV_per_atom": 1.09, "unenhanced_sommerfeld_coefficient_mJ_per_K2_per_mol_of_atoms": 2.57, "density_g_per_cm3": 18.55, "volume_Å3_per_atom": 14.01, "magnetic_order": "none", "formation_energy_with_spin_orbit_eV_per_atom": -0.028, "band_gap_with_spin_orbit_eV": 0.0, "states_at_fermi_level_with_spin_orbit_per_eV_per_atom": 1.11, "dimensions_of_bonding": 3, "is_polar": false, "nearest_neighbours_Å": {"Ir–Ir": 2.69, "Rh–Ir": 2.7}, "neighbours": {"Rh": "8 Ir (4 at 2.70 and 4 at 2.72 Å) and 4 Rh at 2.70 Å [cuboctahedron]", "Ir1": "8 Rh at 2.70 Å and 4 Ir at 2.70 Å [cuboctahedron]", "Ir2": "8 Ir (4 at 2.69 and 4 at 2.70 Å) and 4 Rh at 2.72 Å [cuboctahedron]"}, "lowest_mixture_of_other_formulas": [{"formula": "Rh4Ir5", "space_group": "I4/mmm", "share_of_atoms": 0.6, "formation_energy_eV_per_atom": -0.028, "structure_is_from": "OQMD"}, {"formula": "RhIr2", "space_group": "Immm", "share_of_atoms": 0.4, "formation_energy_eV_per_atom": -0.027, "structure_is_from": "Alexandria"}], "energy_above_that_mixture_meV_per_atom": 11}, "structure": {"cell": {"a": 2.704, "c": 19.151}, "sites": [["Rh", "4e", 0, 0, 0.4005], ["Ir", "2a", 0, 0, 0], ["Ir", "4e", 0, 0, 0.2007]], "relaxed_in": "r²SCAN", "before_relaxation": {"source": "a calculated one from the Alexandria database", "space_group": "I4/mmm", "cell": {"a": 2.73, "c": 19.298}, "sites": [["Rh", "4e", 0, 0, 0.4004], ["Ir", "2a", 0, 0, 0], ["Ir", "4e", 0, 0, 0.201]]}}, "notes_on_the_results": {"notes": ["The relaxed crystal is itself among the listed phases, one from Alexandria.", "No lower state came from starting with parallel or opposed spins."]}, "run_times": {"relaxation_and_ground_state": ["The learned potential PET-MAD, first guess at the structure, which DFT may not use (5 atoms): 10 s on 4 vCPUs (AMD EPYC).", "Our DFT code, r²SCAN single point, 16 runs: from 5 s (5 atoms, 144 k-points, spin-polarised) to 25 s (10 atoms, 324 k-points, spin-polarised, light settings) on 4 vCPUs, summing to 2.6 min.", "Our DFT code, r²SCAN relaxation (5 atoms, 512 k-points, 5 steps): 4 s on 16 vCPUs (AMD EPYC).", "Our DFT code, r²SCAN relaxation (5 atoms, 1,323 k-points, 4 steps): 9 s on 4 vCPUs (AMD EPYC 9R45).", "Our DFT code, r²SCAN single point with band energies (5 atoms, 675 k-points, bands at 292 k-points): 8 s on 16 vCPUs (Intel Xeon).", "Our DFT code, r²SCAN single point with density of states (5 atoms, 288 k-points, 2,304-point k-mesh for the density of states): 4 s on 16 vCPUs (AMD EPYC).", "Our DFT code, r²SCAN+SOC single point with density of states (5 atoms, 288 k-points, 2,304-point k-mesh for the density of states): 7 s on 16 vCPUs (AMD EPYC).", "Together these used 18 vCPU-minutes."]}}